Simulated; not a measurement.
{"formula": "TiMoB2", "space_group": "Pmc2_1", "property": "Bader charges", "method": {"name": "r²SCAN, with Bader's analysis of the density", "program": "our DFT code", "known_error": "In our tests on over 100 crystals, our DFT code's and VASP's mean charges of an element differed by 0.01 e in the median, and by about 0.3 e at most, in perchlorates, where our DFT code's match a calculation with all the electrons."}, "notes": ["Sites are numbered by element in the order of the structure's list, and are given only where an element's atoms differ by 0.05 e or more.", "A Bader charge is not an oxidation state: in a salt it's usually smaller, and in an alloy it also counts how the atoms share the space.", "Our own script averages the atoms' charges, and gives any maximum of the density on a bond between two like atoms of a non-metal or metalloid to those atoms.", "Electrons between the atoms, as in an electride, count as an atom's unless the density has a maximum there."], "caution": "The crystal's structure or ground state is in some doubt; see the notes after the results.", "structure": {"cell": {"a": 3.083, "b": 4.513, "c": 5.911}, "sites": [["Ti", "2a", 0, 0.1312, 0], ["Mo", "2b", 0.5, 0.3745, 0.3473], ["B", "2a", 0, 0.3487, 0.6401], ["B", "2b", 0.5, 0.1447, 0.7038]], "relaxed_in": "r²SCAN", "starting_structure": "a calculated one from the Alexandria database"}, "values": {"mean_charges_e": {"Ti": 1.46, "Mo": 0.51, "B": -0.98}, "charges_of_unlike_sites_e": {"B1": -0.94, "B2": -1.03}, "mean_basin_volumes_Å3": {"Ti": 8.6, "Mo": 14.0, "B": 9.3}}, "ground_state": {"method": "r²SCAN", "program": "our DFT code", "energy_above_hull_meV_per_atom": 7, "magnetic_order": "none"}, "notes_on_the_results": {"notes": ["The remaining notes are on the crystal's structure and ground state.", "The crystal lies 7 meV per atom above another structure of this formula, one from the Materials Project in space group Amm2."]}, "run_times": {"this_property": ["Our DFT code, r²SCAN single point with Bader charges (8 atoms, 1,056 k-points): 31 s on 4 vCPUs (AMD EPYC)."]}}